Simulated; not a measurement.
{"formula": "ErCuS2", "space_group": "Pnma", "property": "point defect", "of": {"defect": "interstitial Er"}, "method": {"name": "r²SCAN supercell at one k-point, searched from several starting structures in PBEsol, corrected for its size, and set against HSE06's band edges, with the 4f electrons of Er held in the core, as many as Er³⁺ has", "program": "VASP 6.6.1, with our DFT code for the band edges and the permittivity, and pydefect 0.10.1 for the correction", "known_error": "This sort of defect wasn't checked systematically, but donors' levels deeper than 0.1 eV were 0.4 eV from measured ones on average, and anion vacancies' 0.6 eV; any level at which the 4f shell of Er gains or loses an electron is missing, and so is any charge that needs one; formation energies were 0.5 eV off for Schottky and Frenkel pairs, nearly all in halides, and a like calculation of neutral oxygen vacancies was 0.8 eV off."}, "notes": ["Charges from +3 to −3 were calculated, in a supercell of 64 atoms whose images lie 10.0 Å apart. There, at one mean-value k-point, away from Γ, VASP relaxed 23 defect structures with PBEsol, and then, with r²SCAN, the best at each charge that the defect held. A relaxation stops, often at its first step in the second functional, once it is predicted to gain under 4 meV more in the first or 8 meV in the second, and that gain is counted. One that runs out of steps may have up to 50 meV left. The size correction (after Kumagai and Oba) uses a static permittivity of 13.3 to 16.1 by axis.", "Aligned by the mean electrostatic potential, HSE06's valence-band top lies 0.63 eV below r²SCAN's, and its conduction-band bottom 0.10 eV above r²SCAN's, whose gap is 1.93 eV with the supercell's settings. The 4f electrons of Er are held in the core, so any band edge, level or trapping that they would bring is left out. Unless it is said below, a deep level stays put while those edges move, so its depth changes by that edge's shift.", "The remaining notes are on the crystal's structure and ground state.", "Er is calculated as trivalent, with its 4f electrons held in the core, so their moment and levels are left out. Its PAW file is pslibrary's, regenerated with an added f projector that was set by agreement with VASP.", "r²SCAN puts Cu's and Ag's filled d levels too high, so such a compound's gap is typically 0.6 to 1.1 eV too narrow, and can close."], "caution": "Some of these results are doubtful; see the notes after them.", "values": {"host_band_gap_eV": 2.66, "stable_charges": [3, 2, 1, 0], "transition_levels": [{"charges": "+3/+2", "above_valence_band_eV": 1.71, "below_conduction_band_eV": 0.95}, {"charges": "+2/+1", "above_valence_band_eV": 2.08, "below_conduction_band_eV": 0.58}, {"charges": "+1/0", "above_valence_band_eV": 2.5, "below_conduction_band_eV": 0.16, "kind": "probably a shallow donor"}], "formation_energy_with_fermi_level_at_valence_band_top_eV": {"+3": -0.56, "+2": 1.15, "+1": 3.23, "0": 5.73}, "formation_energy_with_fermi_level_in_mid_gap_eV": 3.43, "growth_for_these_energies": {"favours_the_defect": "most", "chemical_potentials_from_elements_at_0_K_eV": {"Er": -4.76}, "in_equilibrium_with": ["elemental Cu", "solid Er₂S₃ (structure by analogy)"]}, "opposite_growth": {"chemical_potentials_from_elements_at_0_K_eV": {"Er": -5.57}, "in_equilibrium_with": ["solid Er₂S₃ (structure by analogy)", "solid CuS from the Materials Project"], "adds_to_formation_energy_eV": 0.81}, "unpaired_electrons_outside_4f_shells": {"+3": 0, "+2": 1, "+1": 0, "0": 1}, "capture_of_a_carrier": {"charge_before": 2, "captures": "hole", "zero_phonon_line_eV": 1.71, "relaxation_energy_eV": 0.36, "mean_phonon_energy_meV": 22, "huang_rhys_factor": 16.3, "classical_barrier_to_nonradiative_capture_eV": 1.25, "emission_peak_if_radiative_eV": 1.35, "emission_width_at_300_K_eV": 0.33}}, "structure": {"cell": {"a": 13.278, "b": 3.911, "c": 6.214}, "sites": [["Er", "4c", 0.1341, 0.25, 0.0003], ["Cu", "4c", 0.4556, 0.25, 0.1215], ["S", "4c", 0.2956, 0.25, 0.2595], ["S", "4c", 0.4603, 0.25, 0.744]], "relaxed_in": "r²SCAN", "starting_structure": "a measured one from the Crystallography Open Database"}, "ground_state": {"method": "r²SCAN", "program": "our DFT code", "energy_above_hull_meV_per_atom": 0, "magnetic_order_without_4f_moments": "none"}, "notes_on_the_results": {"notes": ["At a charge of 0 the electron has a wide orbital made of the band's own states, so that electron's energy is counted from the conduction-band bottom, and moves with it from r²SCAN to HSE06.", "At a charge of +3, it has 6 S at 2.61 to 2.85 Å and 3 Cu at 2.96 to 3.00 Å, and one Cu atom has moved 1.3 Å off its site. At a charge of +2, with one unpaired electron and 55% of the atoms' spin on two Er, it has 6 S at 2.62 to 2.87 Å and 3 Cu at 2.90 to 3.02 Å, and 2 Cu atoms have moved 0.9 to 1.2 Å off their sites. At a charge of +1, it has 6 S at 2.63 to 2.87 Å and 3 Cu at 2.88 to 3.00 Å, and 2 Cu atoms have moved 0.8 to 1.0 Å off their sites. At a charge of 0, with one unpaired electron and 46% of the atoms' spin on four Er, it has 6 S at 2.68 to 2.78 Å, 3 Cu at 2.85 to 2.95 Å and 2 Er at 3.19 to 3.25 Å, and 2 Cu atoms have moved 1.0 to 1.1 Å off their sites.", "From its element at 0 K, whatever else that would form, it costs 4.76 eV less.", "At a charge of +2 the defect can capture a hole from the valence-band top, which frees 1.71 eV. The atoms then move, by 3.5 amu^½ Å in mass-weighted distance, and give 0.36 eV to phonons, so the emission peaks at 1.35 eV. Of that relaxation, 0.16 eV is the correction for the cell's size, mostly for the ions' polarisation beyond it. The motion and its forces are only those within the cell. By the forces that set off that motion, the phonons' mean energy is 22 meV, and so the Huang–Rhys factor is 16. That makes the band 0.21 eV wide at half its height in the cold, and 0.33 eV at 300 K. The two states' parabolas cross 1.2 eV up, which is the classical barrier to capture without light. Any error in HSE06's gap passes into these energies. Stiff modes rule the phonons' mean energy, so the Huang–Rhys factor is a lower bound. This isn't the light of a transition within Er's own d or f shells, which wasn't calculated. In our tests in GaN, this method's emission peaks were 0.15 to 0.9 eV too low.", "With the Fermi level at the valence-band top, the formation energy is 8.57 eV at a charge of −1, 11.71 eV at −2 and 14.97 eV at −3. By these runs those charges are never stable, and in a larger cell the defect may not keep them.", "With the Fermi level less than 0.19 eV above the valence-band top its energy is below zero, so it would form until it had pushed the Fermi level back.", "The level (+1/0) is probably shallow, since nearly all of its depth is the correction for the cell's size. Each charge's spin was chosen at a k-point that splits degenerate levels, and in PBEsol unless another came close there, so a higher one may be the true one. Only its likeliest places were calculated, so a lower one may have been missed. Only the nearest neighbours are listed, so longer bonds may be left out. HSE06 often makes so wide a gap too narrow, by a few tenths of an eV or, in the widest, by over 2 eV, so levels may lie further from one edge or both than is given, and one just inside the true gap may be missed. The edges' error also passes into the formation energies of charged states, and of those with a shallow or localised carrier."]}, "run_times": {"this_property": ["Our DFT code, r²SCAN single point (16 atoms, 30 k-points): 10 s on 4 vCPUs (AMD EPYC).", "Our DFT code, HSE06 single point with band energies (16 atoms, 30 k-points, bands at 4 k-points): 2.3 min on 16 vCPUs (AMD EPYC).", "Our DFT code, r²SCAN single point with band energies (16 atoms, 64 k-points, bands at 4 k-points): 19 s on 4 vCPUs (AMD EPYC).", "Our DFT code, r²SCAN DFPT Γ-point phonons, permittivity and Born charges with their ground state (16 atoms, 48 k-points, 384-point k-mesh for the field's response in a reduced basis): 8.5 min on 16 vCPUs (AMD EPYC).", "pydefect, finite-size charge corrections, 29 runs: 1 to 5 s each on 4 vCPUs, summing to 64 s.", "Its runs, timed or not, include those on the perfect crystal, and any on an element, but not those behind its hull of competing phases."]}}